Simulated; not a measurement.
{"formula": "Li3SbO4", "space_group": "P2/c", "property": "point defect", "of": {"defect": "interstitial Sb"}, "method": {"name": "r²SCAN supercell at one k-point, searched from several starting structures in PBEsol, corrected for its size, and set against HSE06's band edges", "program": "VASP 6.6.1, with our DFT code for the band edges and the permittivity, and pydefect 0.10.1 for the correction"}, "notes": ["Charges from +5 to −1 were calculated, in a supercell of 96 atoms whose images lie 9.9 Å apart. There, at one mean-value k-point, away from Γ, VASP relaxed 26 defect structures with PBEsol, and then, with r²SCAN, the best at each charge that the defect held. A relaxation stops, often at its first step in the second functional, once it is predicted to gain under 4 meV more in the first or 8 meV in the second, and that gain is counted. One that runs out of steps may have up to 50 meV left. The size correction (after Kumagai and Oba) uses a static permittivity of 11.6 to 14.1 by axis.", "The remaining notes are on the crystal's structure and ground state.", "The gap in r²SCAN is typically 20 to 30% too narrow, by our tests."], "caution": "Some of these results are doubtful; see the notes after them.", "structure": {"cell": {"a": 5.113, "b": 6.079, "c": 5.113, "beta": 108.54}, "sites": [["Li", "2e", 0, 0.0709, 0.25], ["Li", "2e", 0, 0.6469, 0.25], ["Li", "2f", 0.5, 0.8891, 0.25], ["Sb", "2f", 0.5, 0.3555, 0.25], ["O", "4g", 0.255, 0.1386, 0.0227], ["O", "4g", 0.2762, 0.3977, 0.5061]], "relaxed_in": "r²SCAN", "starting_structure": "a measured one from the Crystallography Open Database"}, "values": {"host_band_gap_eV": 5.15, "stable_charges": [5, 3, 1], "further_charges_may_be_stable": true, "transition_levels": [{"charges": "+5/+3", "above_valence_band_eV": 2.1, "below_conduction_band_eV": 3.05}, {"charges": "+3/+1", "above_valence_band_eV": 4.21, "below_conduction_band_eV": 0.94}], "formation_energy_with_fermi_level_at_valence_band_top_eV": {"+5": -9.32, "+4": -6.94, "+3": -5.13, "+2": -0.84, "+1": 3.29}, "formation_energy_with_fermi_level_in_mid_gap_eV": 2.59, "growth_for_these_energies": {"favours_the_defect": "most", "chemical_potentials_from_elements_at_0_K_eV": {"Sb": 0.0}, "in_equilibrium_with": ["elemental Sb"]}, "opposite_growth": {"chemical_potentials_from_elements_at_0_K_eV": {"Sb": -4.07}, "in_equilibrium_with": ["O₂ gas at 1000 K and 1 bar", "solid Li₅SbO₅ from the Materials Project"], "adds_to_formation_energy_eV": 4.07}, "capture_of_a_carrier": {"charge_before": 5, "captures": "electron", "zero_phonon_line_eV": 2.76, "relaxation_energy_eV": 1.0, "mean_phonon_energy_meV": 54, "huang_rhys_factor": 18.7, "classical_barrier_to_nonradiative_capture_eV": 0.77, "emission_peak_if_radiative_eV": 1.76, "emission_width_at_300_K_eV": 0.62}}, "ground_state": {"method": "r²SCAN", "program": "our DFT code", "energy_above_hull_meV_per_atom": 0, "magnetic_order": "none"}, "notes_on_the_results": {"notes": ["Aligned by the mean electrostatic potential, HSE06's valence-band top lies 0.82 eV below r²SCAN's, and its conduction-band bottom 0.29 eV above r²SCAN's, whose gap is 4.03 eV with the supercell's settings. These values leave out spin–orbit coupling, which hardly changes the ground state's gap. Unless it is said below, a deep level stays put while those edges move, so its depth changes by that edge's shift.", "The level (+5/+3) takes more than one electron at once (negative U), and there the charge +4 lies 0.29 eV higher. The level (+3/+1) takes more than one electron at once, but there the charge +2 lies 0.08 eV higher, so near that a negative U isn't shown.", "At a charge of +3, it has 5 O at 2.04 to 2.43 Å, and one Li atom has moved 2.8 Å away from it. At a charge of +1, it has 3 O at 1.89 to 2.15 Å, and one Li atom has moved 1.4 Å away from it. At a charge of +5, it has 6 O at 1.96 to 2.08 Å, and one Li atom has moved 2.8 Å away from it. At a charge of −1, it has 3 O at 1.90 to 2.13 Å, and one Li atom has moved 1.9 Å away from it.", "At a charge of +5 the defect can capture an electron from the conduction-band bottom, which frees 2.76 eV. The atoms then move, by 2.2 amu^½ Å in mass-weighted distance, and give 1.00 eV to phonons, so the emission peaks at 1.76 eV. Of that relaxation, 0.32 eV is the correction for the cell's size, mostly for the ions' polarisation beyond it. The motion and its forces are only those within the cell. By the forces that set off that motion, the phonons' mean energy is 54 meV, and so the Huang–Rhys factor is 19. That makes the band 0.55 eV wide at half its height in the cold, and 0.62 eV at 300 K. The two states' parabolas cross 0.77 eV up, which is the classical barrier to capture without light. Any error in HSE06's gap passes into these energies. This capture is at the level (+5/+4), 2.38 eV above the valence-band top and 2.76 eV below the conduction-band bottom. That isn't among the levels above, since the state at a charge of +4 misses being stable by 0.29 eV where it comes nearest. In that state, with one unpaired electron and 58% of the atoms' spin on one Sb and two O, it has 6 O at 2.00 to 2.33 Å, and one Li atom has moved 2.8 Å away from it. Stiff modes rule the phonons' mean energy, so the Huang–Rhys factor is a lower bound. The electron is taken from its band's edge, though by this method it first traps itself in this crystal, by 0.50 eV, which would lower the zero-phonon line by as much. In our tests in GaN, this method's emission peaks were 0.15 to 0.9 eV too low.", "At a charge of +5 the correction for the cell's size is 5.5 eV. It takes the charge as a point, and hasn't been tested here at so high a charge, so what rests on that state is less sure than usual.", "At a charge of −1, but for the move of the conduction-band bottom to HSE06's, electrons are bound hardly more deeply than in the perfect crystal, if at all, and may lie on the host. So that charge isn't counted. Whether a charge more negative than +1 is stable isn't known, since that turns on an energy that this method can't give.", "These numbers aren't settled, and are only for information. With the Fermi level at the valence-band top, the formation energy came out at 7.74 eV at a charge of 0 and 11.84 eV at −1. Counted from the valence-band top, the runs put the level (+1/−1) at 4.28 eV.", "O₂ is taken as no richer than at 1000 K and 1 bar, and all else is at 0 K. With the Fermi level less than 1.86 eV above the valence-band top its energy is below zero, so it would form until it had pushed the Fermi level back.", "The size correction reaches 5.5 eV, so the energy at a charge of +5, +4 and +3 is less sure. Each charge's spin was chosen at a k-point that splits degenerate levels, and in PBEsol unless another came close there, so a higher one may be the true one. Only its likeliest places were calculated, so a lower one may have been missed. At a charge of +3 and +5 it has pushed one Li so far that it may have taken that atom's site, and left that atom as the interstitial. The two may then cost less apart. Only the nearest neighbours are listed, so longer bonds may be left out. HSE06 often makes so wide a gap too narrow, by a few tenths of an eV or, in the widest, by over 2 eV, so levels may lie further from one edge or both than is given, and one just inside the true gap may be missed. The edges' error also passes into the formation energies of charged states, and of those with a shallow or localised carrier."], "on_the_method": {"known_error": "This sort of defect wasn't checked systematically, but donors' levels deeper than 0.1 eV were 0.4 eV from measured ones on average, and anion vacancies' 0.6 eV; formation energies were 0.5 eV off for Schottky and Frenkel pairs, nearly all in halides, and a like calculation of neutral oxygen vacancies was 0.8 eV off."}}, "run_times": {"this_property": ["Our DFT code, r²SCAN single point (16 atoms, 60 k-points): 8 s on 4 vCPUs (Intel Xeon 6975P-C).", "Our DFT code, HSE06 single point with band energies (16 atoms, 45 k-points, bands at 2 k-points): 59 s on 16 vCPUs (Intel Xeon).", "Our DFT code, r²SCAN single point with band energies (16 atoms, 126 k-points, bands at 4 k-points): 13 s on 4 vCPUs (Intel Xeon 6975P-C).", "Our DFT code, r²SCAN DFPT Γ-point phonons, permittivity and Born charges with their ground state (16 atoms, 60 k-points, further k-points of its own for the field's response): 26 s on 16 vCPUs (AMD EPYC).", "pydefect, finite-size charge corrections, 36 runs: 2 to 3 s each on 4 vCPUs (AMD EPYC), summing to 93 s.", "Its runs, timed or not, include those on the perfect crystal, and any on an element, but not those behind its hull of competing phases."]}}